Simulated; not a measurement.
{"reaction": "W(PF3)3 → W(PF3)2 + PF3", "what": "Loss of PF3 from tris(trifluorophosphine)tungsten as a neutral molecule, in the gas", "ligands": {"PF3": "trifluorophosphine"}, "about": "Each species is calculated as one uncharged molecule in vacuum, in its lowest form found, whatever its form in a real solid, liquid or vapour. Molecules are chosen to fill series, and some have never been made.", "series": ["Loss of PF3 from M(PF3)3 as a neutral molecule, in the gas", "Loss of PF3 from W(PF3)ₙ as a neutral molecule, in the gas"], "method": {"program": "The DFT code, in Gaussian basis sets, with all electrons and scalar relativity (X2C).", "structures": "Shapes, conformers and spins were searched with the learned potential OrbMol-v2. The lowest few of each spin were then relaxed in PBE0-D3(BJ), which also gave the harmonic vibrations. That used x2c-TZVPPall on C and H, and the energies' basis on other atoms.", "energies": "Single points on those structures, each with a search for lower electronic states, in x2c-TZVPPall (quadruple zeta from K on) with added diffuse functions, and with no counterpoise correction. Open shells are unrestricted, and so is a singlet where that lowers it. Each species has the spin that is lowest in ωB97M-V, which is the main method. ωB97M(2) is a double hybrid. Its second-order term can fail badly for a partly filled d shell, above all in the first row.", "CCSD(T)": "On restricted Hartree–Fock orbitals, in x2c-TZVPPall, plus MP2's change on going to x2c-QZVPPall with added diffuse functions. Hf to Hg instead have cc-pwCVTZ-PP and cc-pwCVQZ-PP, with core potentials. The valence is correlated, with any shells just under it, and the rest is frozen. It isn't extrapolated to a complete basis.", "thermal_terms": "An ideal gas at 1 bar, of rigid rotors with PBE0-D3(BJ)'s unscaled harmonic vibrations. The entropy of modes under about 100 cm⁻¹ is damped by Grimme's formula. Only one conformer counts, so entropies and free energies of floppy molecules are rough. All the methods share these terms, and the spin–orbit shift.", "charges_and_bond_orders": "Intrinsic charges and spin populations come from the DFT code's own form of intrinsic atomic orbitals, and bond orders are Wiberg–Mayer indices in similar orbitals.", "spin_orbit_coupling": "Its shift is that of self-consistent two-component PBE0, in a triple-zeta basis with spin–orbit core potentials on heavy atoms. A light degenerate radical has its first-order lowering instead, and a free F, Cl or Br atom has its hydride's shift plus that lowering (an atom's from the DFT code's built-in PBE atom)."}, "check_against_measurements": "On 25 measured binding enthalpies of neutral ligands (mostly CO on transition metals, and amines and ethers on group 13), ωB97M-V is off by a mean of 13 kJ/mol (12%), and misses the marks that were set beforehand. Its changes between like molecules are 52% off, and 23 of the 27 clear ones have the right sign. The other methods' mean errors are PBE0-D3(BJ) 14% (a miss), r²SCAN-D4 17% (a miss), ωB97M(2) 27% (a miss), CCSD(T) 9.9% on 18. CCSD(T)'s leaves out 2 cases with a free Cu atom or opposed spins, withheld by a rule made after this check showed that such values can be far off.", "check_of_the_search": "Of 139 random reactions that were searched again, with 2.5 times the effort and other random starts, 0 of 263 species and 2 of 32 saddles came out over 4 kJ/mol lower. The largest fall in a barrier was 41 kJ/mol (13%). The reaction enthalpies moved by a mean of 0.1 kJ/mol (0.04%). That leaves out 1 whose repeat hadn't ended.", "products_less_reactants": {"enthalpy_at_298_K_kJ_per_mol": {"ωB97M-V": 261.8, "PBE0-D3(BJ)": 285.7, "r²SCAN-D4": 286.4, "ωB97M(2)": 290.6, "CCSD(T)": 285.5}, "agreement": "The 5 values agree on its sign. They span 29 kJ/mol, or 11% of ωB97M-V's.", "its_parts_kJ_per_mol": {"ωB97M-V electronic energy": 271.7, "spin–orbit shift": -2.3, "PBE0-D3(BJ) zero-point energy": -8.3, "heating to 298 K": 0.8}, "PBE0-D3(BJ)_entropy_at_298_K_J_per_mol_K": 208, "ωB97M-V_Gibbs_energy_at_1_bar_kJ_per_mol": {"298 K": 200, "500 K": 156, "700 K": 112}, "D3(BJ)_dispersion's_part_of_PBE0's_value_kJ_per_mol": 18.8}, "the_broken_bond_in_PBE0-D3(BJ)": {"ligand": "PF3", "distances_Å": {"W–P": 2.197}, "bond_order": 1.31, "relaxed_force_constant_N_per_m": 336, "ligand's_intrinsic_charge_e": 0.14, "ligand's_Bader_charge_e": -0.21, "electronic_energy_to_part_the_unrelaxed_fragments_kJ_per_mol": 308, "their_relaxation_afterwards_kJ_per_mol": {"the rest": -13, "the ligand": -1}}, "ceilings_on_the_rate": {"method": "A rough ceiling, as no path was searched: the equilibrium constant, times the rate at which the two products would rejoin if every collision of hard spheres 5 Å across did so, and at most kT/h. A barrier to rejoining, a change of spin or the need to line up makes the real rate lower, perhaps by powers of ten. It's the forward rate alone, in the high-pressure limit, so a small molecule at a reactor's pressure can be far slower, and a surface far faster. The rates aren't checked against measurements, and an error of 10 kJ/mol changes one 8-fold at 300 °C. The methods share their entropies, whose error can be tenfold too, and isn't in the spread.", "200 °C": {"log10_of_the_rate_per_s": {"ωB97M-V": -8.2, "PBE0-D3(BJ)": -10.8, "r²SCAN-D4": -10.9, "ωB97M(2)": -11.3, "CCSD(T)": -10.8}, "spread_across_methods_in_powers_of_ten": 3.2, "in_ωB97M-V": {"set_by": "the products' parting", "ΔH_kJ_per_mol": 260, "log10_of_the_prefactor_of_exp(−ΔH/RT)_per_s": 20.5}}, "300 °C": {"log10_of_the_rate_per_s": {"ωB97M-V": -3.1, "PBE0-D3(BJ)": -5.3, "r²SCAN-D4": -5.3, "ωB97M(2)": -5.7, "CCSD(T)": -5.3}, "spread_across_methods_in_powers_of_ten": 2.6, "in_ωB97M-V": {"set_by": "the products' parting", "ΔH_kJ_per_mol": 258, "log10_of_the_prefactor_of_exp(−ΔH/RT)_per_s": 20.4}}, "400 °C": {"log10_of_the_rate_per_s": {"ωB97M-V": 0.4, "PBE0-D3(BJ)": -1.4, "r²SCAN-D4": -1.5, "ωB97M(2)": -1.8, "CCSD(T)": -1.4}, "spread_across_methods_in_powers_of_ten": 2.2, "in_ωB97M-V": {"set_by": "the products' parting", "ΔH_kJ_per_mol": 257, "log10_of_the_prefactor_of_exp(−ΔH/RT)_per_s": 20.4}}}, "species": [{"species": "W(PF3)3", "name": "tris(trifluorophosphine)tungsten", "formula": "F9P3W", "spin": "singlet", "spins_tried": ["singlet", "triplet", "quintet"], "starts_relaxed": {"by the learned potential": 42, "by DFT, until clearly higher": 7}, "in_PBE0-D3(BJ)": {"bonds_to_the_centre": [{"ligand": "PF3", "count": 3, "distances_Å": {"W–P": 2.197}, "bond_order": 1.31, "relaxed_force_constant_N_per_m": 336, "ligand's_intrinsic_charge_e": 0.14}], "angles_degrees": {"P–W–P": [88, 89]}, "centre's_charge_e": {"intrinsic": -0.41, "Bader": 0.63}, "dipole_moment_D": 5.92, "highest_filled_level_eV": -7.06, "orbital_gap_eV": 3.88, "zero_point_energy_kJ_per_mol": 86.0, "entropy_at_298_K_J_per_mol_K": 508, "strongest_harmonic_infrared_bands_[cm⁻¹,km/mol]": [[534, 265], [843, 529], [851, 703], [877, 566], [965, 358]], "atoms_Å": "W 0.000 0.000 0.000; F -2.483 -1.451 1.544; P -2.116 -0.358 0.471; F -3.176 -0.789 -0.591; F -2.961 0.810 1.106; F -1.159 -2.204 -2.202; P -0.013 -1.835 -1.208; F 0.050 -3.229 -0.479; F 1.179 -2.097 -2.203; F -1.769 0.613 -2.747; P -0.644 1.108 -1.784; F -1.186 2.576 -1.614; F 0.417 1.434 -2.901"}}, {"species": "W(PF3)2", "name": "bis(trifluorophosphine)tungsten", "formula": "F6P2W", "spin": "triplet", "⟨S²⟩_in_ωB97M-V": 2.007, "spins_tried": ["singlet", "triplet", "quintet"], "electronic_energies_of_other_low_spins_over_this_one_kJ_per_mol": {"broken-symmetry singlet (a mixture of spins, with ⟨S²⟩ = 0.82 in ωB97M-V)": {"ωB97M-V": 20.1, "PBE0-D3(BJ)": 21.7, "r²SCAN-D4": 13.5, "ωB97M(2)": 19.9}}, "starts_relaxed": {"by the learned potential": 54, "by DFT, until clearly higher": 6}, "in_PBE0-D3(BJ)": {"bonds_to_the_centre": [{"ligand": "PF3", "count": 2, "distances_Å": {"W–P": 2.204}, "bond_order": 1.35, "relaxed_force_constant_N_per_m": 286, "ligand's_intrinsic_charge_e": 0.12}], "angles_degrees": {"P–W–P": [81]}, "centre's_charge_e": {"intrinsic": -0.23, "Bader": 0.47}, "centre's_intrinsic_spin_population": 2.06, "dipole_moment_D": 5.43, "highest_filled_level_eV": -5.88, "orbital_gap_eV": 2.99, "zero_point_energy_kJ_per_mol": 55.2, "entropy_at_298_K_J_per_mol_K": 443, "strongest_harmonic_infrared_bands_[cm⁻¹,km/mol]": [[502, 265], [806, 576], [828, 255], [857, 141], [928, 504]], "atoms_Å": "W 0.000 0.000 0.000; F -2.368 1.124 2.006; P -0.822 0.970 1.800; F -0.460 2.487 2.055; F -0.491 0.481 3.254; F 0.195 -2.737 1.772; P -0.801 -1.785 1.015; F -1.904 -1.772 2.130; F -1.494 -2.894 0.132"}}, {"species": "PF3", "name": "phosphorus trifluoride", "formula": "F3P", "smiles": "FP(F)F", "spin": "singlet"}], "run_times": ["search over shapes, conformers and spins, with the learned potential OrbMol-v2, 3 runs (4 to 13 atoms): 13 to 145 s each on 4 vCPUs (AMD EPYC).", "PBE0-D3(BJ) relaxations and vibrations, in the DFT code, 2 runs (9 to 13 atoms): 4,205 to 4,413 s each on 8 vCPUs (AMD EPYC).", "single points in four functionals, with PBE0's charges and bond orders, in the DFT code, 3 runs (9 to 13 atoms): 279 to 678 s each on 8 vCPUs (AMD EPYC).", "PBE0-D3(BJ) relaxations and vibrations, in the DFT code (4 atoms): 23 s on 4 vCPUs (AMD EPYC).", "single points in four functionals, with PBE0's charges and bond orders, in the DFT code (4 atoms): 13 s on 4 vCPUs (AMD EPYC).", "PBE0 single points without and with spin–orbit coupling, in the DFT code (13 atoms): 68 s on 8 vCPUs (AMD EPYC).", "CCSD(T) in a triple-zeta basis, and MP2 in a quadruple-zeta one, in the DFT code (13 atoms): 40 s on one H100.", "PBE0 single points without and with spin–orbit coupling, in the DFT code, 2 runs (4 to 9 atoms): 4 to 205 s each on 4 vCPUs (AMD EPYC).", "CCSD(T) in a triple-zeta basis, and MP2 in a quadruple-zeta one, in the DFT code, in which at least one calculation stopped for want of memory (9 atoms): 1,515 s on 16 vCPUs (AMD EPYC).", "CCSD(T) in a triple-zeta basis, and MP2 in a quadruple-zeta one, in the DFT code (9 atoms): 2,053 s on 32 vCPUs (AMD EPYC).", "CCSD(T) in a triple-zeta basis, and MP2 in a quadruple-zeta one, in the DFT code (4 atoms): 8 s on 4 vCPUs (AMD EPYC).", "PBE0-D3(BJ) single points of the two unrelaxed fragments, in the DFT code (9 atoms): 38 s on 8 vCPUs (AMD EPYC)."]}